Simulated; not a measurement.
{"formula": "GeSi2S6", "space_group": "C2/c", "property": "relaxed structure and formation energy", "method": {"name": "r²SCAN", "program": "dft", "known_error": "On compounds other than oxides and halides in our tests, it missed measured formation enthalpies by 0.06 eV per atom and volumes by 1.6% on average. Its competing phases and elements may have used one too. Put on one zero, their energies agreed within 0.13 meV per atom in nine of ten, but about one magnetic run in fifty ended in another state."}, "notes": ["A learned potential took the relaxation's first steps, and DFT finished it. No distortion of lower symmetry was looked for, except any that an order of spins or orbitals brings, so the crystal may be unstable against one.", "The hull is built from a list of measured and predicted phases of these elements, in the same method. Most of those were relaxed by a learned potential and then loosely by DFT, which in a few left the potential's cell as it was.", "A label such as S1 counts that element's sites, in the structure's order.", "Our list of phases has no other structure of this formula, so none was compared.", "The gap in r²SCAN is typically 20 to 30% too narrow, by our tests."], "values": {"formation_energy_eV_per_atom": -0.577, "energy_above_hull_meV_per_atom": 64, "cohesive_energy_eV_per_atom": 4.01, "band_gap_eV": 2.06, "gap_is_direct": true, "least_direct_gap_eV": 2.06, "density_g_per_cm3": 2.59, "volume_Å3_per_atom": 22.92, "magnetic_order": "none", "dimensions_of_bonding": 3, "is_polar": false, "nearest_neighbours_Å": {"Si–S": 2.12, "Ge–S": 2.22}, "neighbours": {"Ge": "4 S (2 at 2.22 and 2 at 2.25 Å) [GeS₄ tetrahedron, angles 100 to 126°]", "Si": "4 S at 2.12 to 2.16 Å [SiS₄ tetrahedron, angles 104 to 123°]", "S1": "1 Si at 2.12 Å and 1 Ge at 2.25 Å (Si–S–Ge 111°)", "S2": "1 Si at 2.14 Å and 1 Ge at 2.22 Å (Si–S–Ge 114°)", "S3": "2 Si at 2.13 and 2.16 Å (113° apart)"}, "shortest_distances_of_other_pairs_Å": {"Si–Si": 3.57, "Ge–Si": 3.61}, "lowest_mixture_of_other_formulas": [{"formula": "SiS2", "space_group": "P2_1/c", "share_of_atoms": 0.667, "formation_energy_eV_per_atom": -0.761, "structure_is_by_analogy": true}, {"formula": "GeS2", "space_group": "P2_1/c", "share_of_atoms": 0.333, "formation_energy_eV_per_atom": -0.402, "structure_is_from": "the Materials Project"}], "energy_above_that_mixture_meV_per_atom": 64}, "structure": {"cell": {"a": 12.438, "b": 12.749, "c": 5.824, "beta": 116.71}, "sites": [["Ge", "4e", 0, 0.2118, 0.25], ["Si", "8f", 0.2203, 0.4191, 0.3531], ["S", "8f", 0.0993, 0.1031, 0.5835], ["S", "8f", 0.1194, 0.2913, 0.1137], ["S", "8f", 0.1698, 0.4324, 0.6561]], "relaxed_in": "r²SCAN", "before_relaxation": {"source": "a calculated one from the Alexandria database", "space_group": "C2/c", "cell": {"a": 12.539, "b": 12.913, "c": 5.903, "beta": 116.75}, "sites": [["Ge", "4e", 0, 0.2141, 0.25], ["Si", "8f", 0.223, 0.4196, 0.3563], ["S", "8f", 0.0973, 0.1045, 0.5813], ["S", "8f", 0.1206, 0.2935, 0.1172], ["S", "8f", 0.1734, 0.4332, 0.6586]]}}, "notes_on_the_results": {"notes": ["Through its 4 S, Ge shares corners with 4 Si. Through its 4 S, Si shares corners with 2 Ge and 2 Si (Si–S–Si 113°).", "The formation energy is relative to diamond Ge, diamond Si and orthorhombic S₈.", "The SiS₂ in the mixture lies 2 meV per atom below a measured form, which is in space group Ibam (COD 1010272).", "No moments survive from a start with parallel spins.", "The band gap is direct, at the zone-boundary point k = (0, 1, 0). Here k is in the reciprocal axes of the conventional cell."]}, "run_times": {"relaxation_and_ground_state": ["The learned potential PET-MAD, first guess at the structure, which DFT may not use (18 atoms): 14 s on 4 vCPUs (AMD EPYC).", "r²SCAN single point (18 atoms, 24 k-points, spin-polarised): 18 s on 4 vCPUs (AMD EPYC).", "r²SCAN single point (18 atoms, 90 k-points): 5 s on 16 vCPUs (AMD EPYC).", "r²SCAN relaxation (18 atoms, 24 k-points, 7 steps): 7 s on 16 vCPUs (AMD EPYC).", "r²SCAN single point with band energies (18 atoms, 24 k-points, bands at 65 k-points): 8 s on 16 vCPUs (AMD EPYC).", "r²SCAN single point with band energies (18 atoms, 24 k-points, bands at 5 k-points): 11 s on 4 vCPUs (AMD EPYC).", "Together these used 8.2 vCPU-minutes."]}}